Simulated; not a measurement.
{"formula": "CaZn2Al5", "space_group": "Immm", "property": "electric field gradients and quadrupole couplings", "method": {"name": "r²SCAN", "program": "dft", "known_error": "In our tests on 74 crystals, 83 quadrupole couplings of various elements lay typically 10% from the measured ones, and within 25% four times in five, though small ones can be far off."}, "notes": ["The gradients are for atoms at rest. Vzz is the tensor's principal value of largest size. A coupling is the size of eQVzz/h, for the isotope's tabulated quadrupole moment Q (Stone, IAEA, INDC(NDS)-0833, 2021). A site's number counts its element's sites in the structure's order."], "caution": "Some of these results are doubtful; see the notes after them.", "values": {"sites": {"Ca": {"Vzz_1e21_V_per_m2": 1.06, "asymmetry": 0.58, "isotope": "43Ca", "quadrupole_coupling_size_MHz": 1.05, "highest_NQR_line_MHz": 0.216}, "Zn": {"Vzz_1e21_V_per_m2": -1.43, "asymmetry": 0.77, "isotope": "67Zn", "quadrupole_coupling_size_MHz": 4.21, "highest_NQR_line_MHz": 1.16}, "Al1": {"Vzz_1e21_V_per_m2": 0.78, "asymmetry": 0.97, "isotope": "27Al", "quadrupole_coupling_size_MHz": 2.76, "highest_NQR_line_MHz": 0.734}, "Al2": {"Vzz_1e21_V_per_m2": -1.33, "asymmetry": 0.2, "Vzz_axis": "towards a neighbouring Al", "isotope": "27Al", "quadrupole_coupling_size_MHz": 4.72, "highest_NQR_line_MHz": 1.4}}}, "structure": {"cell": {"a": 4.05, "b": 7.365, "c": 9.801}, "sites": [["Ca", "2a", 0, 0, 0], ["Zn", "4j", 0.5, 0, 0.2408], ["Al", "2d", 0.5, 0, 0.5], ["Al", "8l", 0, 0.1853, 0.3571]], "relaxed_in": "r²SCAN", "starting_structure": "a calculated one from the Alexandria database"}, "ground_state": {"method": "r²SCAN", "program": "dft", "energy_above_hull_meV_per_atom": 55, "magnetic_order": "none"}, "notes_on_the_results": {"notes": ["By Löwdin's projections, Al1's p orbital along the axis of Vzz holds 0.69 electrons, and the two across it 0.86 each on average; Al2's p orbital along the axis of Vzz holds 0.90 electrons, and the two across it 0.78 each on average. These counts move charge from anions to cations, so they compare only between sites with like neighbours, and to about 0.03 electron. In our tests an imbalance of under 0.2 electron followed the gradient poorly.", "At Ca and Zn, a coarser mesh of k-points may change the gradient by up to a quarter, or by 0.04 × 10²¹ V/m² where it is small.", "Where the asymmetry is near 1, Vzz's sign and axis say little."]}, "run_times": {"this_property": ["r²SCAN single point with electric field gradients, 2 runs (8 atoms): 9 s (1,536 k-points) and 12 s (2,880 k-points) on 16 vCPUs (AMD EPYC).", "r²SCAN single point (8 atoms, 576 k-points): 19 s on 4 vCPUs (AMD EPYC).", "Together these used 6.9 vCPU-minutes."]}}